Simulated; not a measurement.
{"film": "amorphous La₂Si₂O₇", "guest": "Ba", "method": "Plane-wave PAW DFT in our DFT code, at Γ, in fixed periodic cells with one added atom of the guest. Many starts were proposed by a learned potential, and r²SCAN found every structure here, with a cutoff of 330 eV, coarse grids and a held total spin. Energies are single points at those structures, with a free spin and the program's search for lower electronic states, in r²SCAN, r²SCAN+rVV10 and PBEsol at 570 eV, and in HSE06 and DD-PBE0 at 510 eV. (The cutoffs are smooth, and the program's warnings quote their upper ends, 10% higher.) Another method may prefer another site, spin or path than r²SCAN's. DD-PBE0 is PBE0 with 1/ε∞ of exact exchange, here 0.31. A full shell with a wide gap was tested for a magnetic state only in r²SCAN. There is no spin–orbit coupling, and no thermal or zero-point term. A cell's highest filled and lowest empty Kohn–Sham levels are given where they lie at the guest, shifted for its images, which can put them outside the gap.", "cells": "The film is modelled by 6 periodic cells, with no surface, which were chosen from 8 for a low energy, a wide gap and few dangling bonds. First the learned potential PET-MAD-S 1.6 quenched them from the melt at a median rate of about 70 K/ps, with springs to keep hot anions from pairing. r²SCAN, in an earlier build of our DFT code, then aged each by keeping whichever of over 100 local disturbances lowered it, and r²SCAN+rVV10 relaxed it to zero stress. This record uses 2 of them.", "check_against_measurements": "We found no measured energy of solution or charge level to check these against. Ten ions' bonds in silica, two silicate glasses and As₂Se₃ were a mean of 3.7% from those in X-ray absorption, and mostly too long, which missed our mark of 3%. The measured ions have compensating charges nearby, which these lack, and six are in a glass of another composition.", "known_errors": "Cells scatter by a median 0.14 eV, and in 10 trials another seed's first search moved the stablest energy by a mean of 0.15 eV (each about 6% of a typical one), and at worst by 0.65 eV. In cells four times as large, 9 energies at charge +1 moved by a mean of 0.02 eV (about 1%), 16 at +2 by 0.10 eV (2%), and 10 at higher charges by 0.25 eV (5%), and at worst by 0.53 eV. About a tenth of charged sites have a potential that is centred away from the guest, and can be further off. VASP's r²SCAN, at the same structures, differed from 21 energies of solution by a mean of 0.04 eV (1.5%). A search twice as hard found a site over 0.1 eV lower for 16 of 81 charges, and ended that much higher for 3. Real films have rarer and deeper sites, and other defects, than a few small cells do, and their density may differ.", "film_alone": {"atoms_in_a_cell": {"La": 20, "O": 70, "Si": 20}, "density_g_per_cm3": 4.71, "r²SCAN_permittivity_at_Γ_as_a_median_of_three_cells": {"static": 13.55, "optical": 3.24}, "gap_at_Γ_eV": {"r²SCAN": 4.78, "r²SCAN+rVV10": 4.72, "PBEsol": 4.19, "HSE06": 6.01, "DD-PBE0": 7.32}}, "definitions": "An energy of solution is that of moving one atom from its own crystal (bcc Ba, relaxed in each semilocal method on a dense mesh), or from the vacuum, to the lowest site found in a cell. Any electrons go to or from the middle of that method's gap. A real contact sets another Fermi level, and each eV higher adds the charge × 1 eV, so a negative energy needn't mean that the metal dissolves. A charge is the whole cell's, and needn't be the guest's oxidation state. Its images are corrected by Kumagai and Oba's scheme. Charges from 0 to +2 were tried. A learned potential relaxed over 100 starts in a cell, in its voids and its bonds, and at each charge r²SCAN relaxed the lowest few and some others. In cell 1 r²SCAN also started from low sites found there for Ca. In cell 2 r²SCAN also started from low sites found there for Ca. The guest replaces no atom, so a slow reaction with the film could end lower. A charge has values only if r²SCAN leaves no loose electron, hole or spin in the film in at least half of the cells, though the film's own bonds may take up or give a pair of electrons. A level under 0 or over the gap lies in a band. Two of the film's atoms count as bonded up to 0.33 Å over their covalent radii's sum, unless both are Si, Ge, B or P and they share two or more N, O or C neighbours. A bond is listed as broken or made only if their distance also changes by over 0.5 Å, and a metal's contacts with metals, Si or Ge aren't listed.", "stablest_charge_at_mid-gap": {"r²SCAN": "+2", "r²SCAN+rVV10": "+2", "PBEsol": "+2", "HSE06": "+2", "DD-PBE0": "+2"}, "its_mean_energy_of_solution_eV": {"from_its_crystal": {"r²SCAN": -3.79, "r²SCAN+rVV10": -4.21, "PBEsol": -3.7}, "from_the_free_atom": {"r²SCAN": -5.8, "r²SCAN+rVV10": -6.4, "PBEsol": -5.82, "HSE06": -5.42, "DD-PBE0": -5.7}}, "references'_moments_μB": {"an_atom_of_its_crystal": {"r²SCAN": 0.0, "r²SCAN+rVV10": 0.1, "PBEsol": 0.0}}, "mean_charge_levels_over_the_valence_edge_eV": {"r²SCAN": {"+2/0": 4.12}, "r²SCAN+rVV10": {"+2/0": 4.11}, "PBEsol": {"+2/0": 3.62}, "HSE06": {"+2/0": 4.84}, "DD-PBE0": {"+2/0": 5.61}}, "methods_agree_on": {"the_stablest_charge": true, "the_sign_from_its_crystal": true, "the_sign_from_the_free_atom": true}, "by_charge": {"0": {"mean_from_its_crystal_eV": {"r²SCAN": -0.33, "r²SCAN+rVV10": -0.71, "PBEsol": -0.65}, "mean_from_the_free_atom_eV": {"r²SCAN": -2.34, "r²SCAN+rVV10": -2.91, "PBEsol": -2.77, "HSE06": -1.75, "DD-PBE0": -1.81}, "r²SCAN_lowest_sites": {"cell 1": {"from_its_crystal_eV": -0.15, "film's_bonds_changed": {"broken": {"La–O": 8, "Si–O": 1}, "made": {"La–O": 11}}, "neighbours_Å": "O 2.61, O 2.65, O 2.66, O 2.75, O 2.88, O 2.95, O 3.02, O 3.15", "guest's_Bader_charge_e": 1.63, "cell's_moment_μB": 0, "atoms_within_3.6_Å_of_the_guest_xyz": "O 0.23 -1.45 2.16; O 2.19 0.50 -1.40; O -1.47 0.94 -2.00; O -0.88 -2.06 -1.59; O -0.12 2.80 -0.67; O -1.13 0.88 2.58; O -2.88 -0.62 0.66; O 1.48 2.41 1.40; Si -0.11 -0.21 3.23; Si -1.09 2.54 -1.92"}, "cell 2": {"from_its_crystal_eV": -0.51, "film's_bonds_changed": {"broken": {"La–O": 6, "Si–O": 1}, "made": {"La–O": 8, "Si–O": 1}}, "neighbours_Å": "O 2.54, O 2.55, O 2.64, O 2.67, O 2.71, O 3.05, La 3.32, O 3.36", "guest's_Bader_charge_e": 1.62, "cell's_moment_μB": 0, "atoms_within_3.6_Å_of_the_guest_xyz": "O 0.39 0.89 -2.34; O -0.03 1.86 1.74; O 2.16 1.50 0.25; O -2.51 -0.51 0.76; O 1.13 -1.23 2.13; O 0.90 -2.88 -0.42; Si 1.54 2.28 1.55; La -1.12 -2.94 1.07; O 2.49 -1.25 -1.87; O -0.83 3.06 -1.37; Si 1.41 -2.57 -1.95; Si -0.33 2.28 -2.69; O 0.08 -2.18 -2.80"}}}, "+2": {"mean_from_its_crystal_eV": {"r²SCAN": -3.79, "r²SCAN+rVV10": -4.21, "PBEsol": -3.7}, "mean_from_the_free_atom_eV": {"r²SCAN": -5.8, "r²SCAN+rVV10": -6.4, "PBEsol": -5.82, "HSE06": -5.42, "DD-PBE0": -5.7}, "r²SCAN_lowest_sites": {"cell 1": {"from_its_crystal_eV": -3.93, "charge_correction_in_that_eV": 0.39, "film's_bonds_changed": {"broken": {"La–O": 21}, "made": {"La–O": 22}}, "neighbours_Å": "O 2.50, O 2.61, O 2.77, O 2.86, O 2.98, O 3.02, O 3.02, O 3.11, O 3.28", "guest's_Bader_charge_e": 1.66, "cell's_moment_μB": 0, "atoms_within_3.6_Å_of_the_guest_xyz": "O 1.08 1.84 1.31; O 2.54 -0.52 -0.24; O -1.83 -1.07 1.79; O -0.27 -1.41 -2.48; O 1.33 1.98 -1.79; O -2.48 1.35 -1.06; O -0.68 -2.92 0.39; O -1.83 1.92 1.62; Si -2.15 -2.33 0.77; O 1.94 -1.19 2.36; Si -2.27 2.39 0.14; Si 3.08 -0.75 1.27; O -2.89 -1.85 -0.58; O -0.99 3.35 -0.41"}, "cell 2": {"from_its_crystal_eV": -3.65, "charge_correction_in_that_eV": 0.54, "film's_bonds_changed": {"broken": {"La–O": 8, "Si–O": 1}, "made": {"La–O": 8, "Si–O": 1}}, "neighbours_Å": "O 2.59, O 2.67, O 2.68, O 2.70, O 2.70, O 2.86, O 2.94, O 3.00, O 3.14", "guest's_Bader_charge_e": 1.62, "cell's_moment_μB": 0, "atoms_within_3.6_Å_of_the_guest_xyz": "O 0.22 -0.55 -2.52; O -2.29 0.71 -1.17; O -0.60 -0.75 2.50; O 2.34 -1.29 0.37; O 1.40 1.53 1.73; O -1.19 2.21 1.37; O -2.54 -1.46 0.21; O 2.65 0.89 -1.07; O -0.46 2.34 -2.04; Si 0.37 2.80 1.71; Si 3.25 -0.59 -0.73; Si -3.30 -0.55 -0.88; Si -2.04 2.22 -1.80"}}}}, "charges_with_no_value": {"+1": "In r²SCAN an electron lies in the film, away from the guest, in most or all of the cells."}, "run_times": ["the guest's starting places, by geometry alone, 2 runs: 11 to 12 s each on 4 vCPUs (AMD EPYC 9755).", "relaxations with a learned potential, and not DFT, 12 runs (111 atoms): 4 to 25 s each on one shared H100.", "relaxations at each charge, in r²SCAN at the searches' cutoff, in our DFT code, 2 runs (111 atoms): 53 to 61 s each on one H100.", "relaxations at each charge, in r²SCAN at the searches' cutoff, in our DFT code, 5 runs (111 atoms): 76 to 174 s each on 4 vCPUs (AMD EPYC 9755).", "single points in r²SCAN, then r²SCAN+rVV10, then PBEsol, with the search for lower states, in our DFT code, 6 runs (110 to 111 atoms): 94 to 140 s each on 8 vCPUs (AMD EPYC, AMD EPYC 9755, Intel Xeon).", "single points in HSE06, then DD-PBE0, with the search for lower states, in our DFT code, 2 runs (110 atoms): 14 to 22 s each on one H200.", "relaxations of the film with the guest taken out, in r²SCAN at the searches' cutoff, in our DFT code, 3 runs (110 atoms): 342 to 617 s each on 4 vCPUs (AMD EPYC 9755).", "single points in r²SCAN, with the search for lower states, in our DFT code, 3 runs (110 atoms): 78 to 183 s each on 8 vCPUs (AMD EPYC 9755).", "single points in HSE06, then DD-PBE0, with the search for lower states, in our DFT code, 4 runs (111 atoms): 16 to 19 s each on one H100.", "the free atom in r²SCAN, in our DFT code (1 atoms): 441 s on 8 vCPUs (AMD EPYC).", "the free atom in r²SCAN+rVV10, in our DFT code (1 atoms): 303 s on 8 vCPUs (AMD EPYC).", "the free atom in PBEsol, in our DFT code (1 atoms): 15 s on 8 vCPUs (AMD EPYC).", "the free atom in HSE06, in our DFT code (1 atoms): 33 s on 8 vCPUs (AMD EPYC).", "the free atom in DD-PBE0, in our DFT code (1 atoms): 72 s on 8 vCPUs (AMD EPYC 9755).", "the guest's own crystal, relaxed in r²SCAN, in our DFT code (1 atoms): 53 s on 8 vCPUs (AMD EPYC).", "the guest's own crystal, relaxed in r²SCAN+rVV10, in our DFT code (1 atoms): 241 s on 8 vCPUs (AMD EPYC).", "the guest's own crystal, relaxed in PBEsol, in our DFT code (1 atoms): 17 s on 8 vCPUs (AMD EPYC)."]}